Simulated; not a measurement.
{"formula": "K6InTe4Cl", "space_group": "P6_3mc", "property": "second-order optical susceptibility", "method": {"name": "r²SCAN perturbation theory to third order, for the electrons at low frequency with the ions held, on the structure from r²SCAN+rVV10", "program": "The DFT code, with our own scripts for the figures over directions", "known_error": "In our tests on 17 crystals with gaps over 1.5 eV in r²SCAN, a main entry was typically 15% from the one measured with infrared light and at worst 3 times it, in NaNO₂, and small entries were far rougher."}, "notes": ["The response has local fields but no excitons, and keeps r²SCAN's own gap, which is about 2.6 eV on its k-mesh, though a mesh can miss the band edges.", "d is half of χ⁽²⁾, in Voigt's notation with x along a and z along c. Symmetry, and Kleinman's at low frequency, gives the entries that aren't listed, and all change sign in the inverted crystal.", "A powder's d is Kurtz and Perry's root mean square over orientations, which ignores phase matching. The largest d is a size, without its sign.", "The values leave out spin–orbit coupling.", "The remaining notes are on the crystal's structure and ground state.", "The gap in r²SCAN+rVV10 is typically 20 to 30% too narrow, by our tests.", "With spin–orbit coupling a gap in r²SCAN+rVV10 is usually too narrow, so it needn't be nearer the real one than the gap without."], "caution": "The crystal's structure or ground state is in some doubt; see the notes after the results.", "structure": {"cell": {"a": 11.31, "c": 7.908}, "sites": [["K", "6c", 0.1244, 0.8756, 0], ["K", "6c", 0.4805, 0.5195, 0.2989], ["In", "2b", "1/3", "2/3", 0.6824], ["Te", "2b", "1/3", "2/3", 0.0361], ["Te", "6c", 0.1979, 0.8021, 0.5752], ["Cl", "2a", 0, 0, 0.2571]], "relaxed_in": "r²SCAN+rVV10", "starting_structure": "a measured one from the Crystallography Open Database"}, "values": {"powder_d_pm_per_V": 5.5, "largest_d_with_pump_and_harmonic_polarised_alike_pm_per_V": 13.5, "light_polarised_for_that_d": "along c", "d_pm_per_V": {"d33": 13.5, "d31": -1.25}, "refractive_indices_for_light_polarised": {"across c": 1.977, "along c": 1.999}, "miller_ratio_pm_per_V": 0.217}, "ground_state": {"method": "r²SCAN+rVV10", "program": "dft", "energy_above_hull_meV_per_atom": 0, "magnetic_order": "none"}, "notes_on_the_results": {"notes": ["Miller's ratio is the powder's d over the cube of the mean linear susceptibility. The run bounds its own numerical error at 0.01 pm/V in an entry of d.", "The remaining notes are on the crystal's structure and ground state.", "The ground state's band edges weren't searched for again with spin–orbit coupling, so its gap with that may be too wide."]}, "run_times": {"this_property": ["r²SCAN DFPT Raman tensors and χ⁽²⁾ with their ground state (24 atoms, 12 k-points, further k-points of its own for the field's response): 9.2 min on 16 vCPUs (Intel Xeon)."]}}